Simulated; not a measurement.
{"formula": "Y3Mg3IrPdCu", "space_group": "P-6", "property": "surface energy and work function", "of": {"face": "(1 1 -2 0)", "terminations": ["Y, with Y at 0.83 Å and IrPdCu at 1.47 Å beneath it as cut", "Y, with Mg at 0.20 Å beneath it as cut"]}, "method": {"name": "r²SCAN on a slab", "program": "dft", "known_error": "In our r²SCAN tests, work functions were 0.2 eV too low on average and up to 0.7 (37 faces of 16 crystals), and five elements' mean surface energies within 21% of measurement; compounds' are untested."}, "notes": ["The surface stress is rough: in our test on one face of a metal, it went from 0.8 to 1.9 N/m with the mesh and the thickness.", "The cut parts a slightly buckled plane of atoms, and a face that ends in the whole plane can have very different values.", "The cut breaks 19.6 Y–Mg (3.22 to 3.38 Å), 7.8 Y–Pd (3.05 Å), 3.9 Mg–Cu (2.69 Å), 3.9 Mg–Mg (3.15 Å), 3.9 Y–Cu (3.09 Å), 2.0 Mg–Ir (2.87 Å) and 2.0 Mg–Pd (2.87 Å) bonds per nm², for the two new faces together.", "The slab's two sides differ, so its energy and stress are their means, and any pair of numbers is in the order of the terminations.", "The slab is bare and stoichiometric. A learned potential (PET-OMat) chose its cut and starting positions, from which r²SCAN relaxed it, with its middle held. A reconstruction may have been missed, and no other thickness was tried.", "The values leave out spin–orbit coupling."], "structure": {"cell": {"a": 7.451, "c": 3.95}, "sites": [["Y", "3j", 0.0747, 0.3193, 0], ["Mg", "3k", 0.4224, 0.3335, 0.5], ["Ir", "1b", 0, 0, 0.5], ["Pd", "1d", "1/3", "2/3", 0.5], ["Cu", "1e", "2/3", "1/3", 0]], "relaxed_in": "r²SCAN", "starting_structure": "a calculated one from the Open Quantum Materials Database", "slab": {"atoms": 27, "thickness_A": 11.2, "surface_cell": {"a": 3.95, "b": 12.91, "gamma": 90.0}}}, "values": {"mean_surface_energy_J_per_m2": 1.15, "work_function_eV": [2.97, 3.04], "mean_tensile_surface_stress_averaged_over_directions_N_per_m": 0.9, "outer_atoms_move_out_from_slab_middle_A": [{"Y": -0.19}, {"Y": -0.2}]}, "ground_state": {"method": "r²SCAN", "program": "dft", "energy_above_hull_meV_per_atom": 0, "magnetic_order": "none"}, "notes_on_the_results": {"notes": ["Another cut of this face gives 1.14 J/m², as the mean of its two sides."]}, "run_times": {"this_property": ["The learned potential PET-OMat, first guess at the structure, which DFT may not use (9 atoms): 11 s on 4 vCPUs (AMD EPYC).", "The learned potential PET-OMat, screening and relaxations of candidate slabs, 3 runs (at most 112 atoms): from 27 s (1 face) to 4.2 min (12 faces) on 16 vCPUs (AMD EPYC), summing to 6.2 min.", "r²SCAN relaxation in a fixed cell, 5 runs (cell with vacuum): from 38 s (18 atoms, 50 k-points, 5 steps) to 2.7 min (36 atoms, 30 k-points, 6 steps) on 16 vCPUs, summing to 6.8 min.", "r²SCAN single point, 9 runs: from 9 s (9 atoms, 1,088 k-points) to 2.1 min (36 atoms, 56 k-points, cell with vacuum) on 16 vCPUs, summing to 8.2 min.", "Together these used 5.7 vCPU-hours.", "These runs were for 5 cuts of its faces together."]}}